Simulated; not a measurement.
{"formula": "ZnS", "space_group": "P3m1", "property": "relaxed structure and formation energy", "method": {"name": "r²SCAN", "program": "dft", "known_error": "On compounds other than oxides and halides in our tests, it missed measured formation enthalpies by 0.06 eV per atom and volumes by 1.6% on average. Its competing phases and elements may have used any of our builds. Put on one zero, their energies agreed within 0.13 meV per atom in nine of ten, but about one magnetic run in fifty ended in another state."}, "notes": ["A learned potential took the relaxation's first steps, and DFT finished it. No distortion of lower symmetry was looked for, except any that an order of spins or orbitals brings, so the crystal may be unstable against one.", "The hull is built from a list of measured and predicted phases of these elements, in the same method. Most of those were relaxed by a learned potential and then loosely by DFT, which in a few left the potential's cell as it was.", "A label such as Zn1 counts that element's sites, in the structure's order.", "The formation energy is relative to hcp Zn and orthorhombic S₈.", "The gap in r²SCAN is typically 20 to 30% too narrow, by our tests."], "values": {"formation_energy_eV_per_atom": -0.981, "energy_above_hull_meV_per_atom": 0, "cohesive_energy_eV_per_atom": 3.19, "band_gap_eV": 2.71, "gap_is_direct": true, "least_direct_gap_eV": 2.71, "density_g_per_cm3": 4.13, "volume_Å3_per_atom": 19.57, "magnetic_order": "none", "dimensions_of_bonding": 3, "is_polar": true, "nearest_neighbours_Å": {"Zn–S": 2.33}, "neighbours": {"Zn1, Zn2, Zn3, Zn4, Zn5, Zn6, Zn7, Zn8, Zn9, Zn10, Zn11, Zn12, Zn13, Zn14, Zn15, Zn16, Zn17 and Zn18": "4 S at 2.33 to 2.34 Å [ZnS₄ tetrahedron]", "S1, S2, S3, S4, S5, S6, S7, S8, S9, S10, S11, S12, S13, S14, S15, S16, S17 and S18": "4 Zn at 2.33 to 2.34 Å"}, "shortest_distances_of_other_pairs_Å": {"Zn–Zn": 3.81}, "lowest_mixture_of_other_formulas": [{"formula": "ZnS2", "space_group": "Pa-3", "share_of_atoms": 0.75, "formation_energy_eV_per_atom": -0.51, "structure_is_from": "the Materials Project"}, {"formula": "Zn", "share_of_atoms": 0.25}], "energy_above_that_mixture_meV_per_atom": -599}, "measured": ["Measured on ZnS (F-43m): band gap 3.7 eV (295 K, optical transmission).", "Measured on ZnS (β, F-43m): band gap 3.6 eV (0 K).", "Measured on ZnS (phase not stated): band gap 3.67 eV (bulk).", "Measured on ZnS (sphalerite, F-43m): band gap 3.6 eV.", "Measured on ZnS (phase not stated): band gap 3.7 eV (0 K).", "Measured on ZnS (zinc-blende, F-43m): band gap 3.67 eV (298 K, direct, optical absorption).", "Measured on ZnS (phase not stated): cohesive energy 147 kcal/mol.", "Measured on ZnS (phase not stated): cohesive energy 3.18 eV per atom (printed per chemical bond, four bonds per atom pair).", "Measured on ZnS (phase not stated): cohesive energy 145.8 kcal/mol (atomization energy per formula unit).", "Measured on ZnS (wurtzite, P63mc): density 4.1 g/cm³ (300 K).", "Measured on ZnS (phase not stated): density 4.04 g/cm³.", "Measured on ZnS (phase not stated): density 4.075 g/cm³.", "Measured on ZnS (sphalerite, F-43m): formation enthalpy -206 kJ/mol (298 K).", "Measured on ZnS (cubic, F-43m): formation enthalpy -205.2 kJ/mol, or -1.063 eV/atom (298 K).", "Measured on ZnS (16-layer polytype, P63mc): volume 19.78 Å³/atom (diffraction).", "Measured on ZnS (10-layer polytype, P63mc): volume 19.76 Å³/atom (diffraction).", "Measured on ZnS (4-layer polytype, P63mc): volume 19.81 Å³/atom (diffraction)."], "structure": {"cell": {"a": 3.811, "c": 56.03}, "sites": [["Zn", "1a", 0, 0, 0], ["Zn", "1a", 0, 0, 0.1112], ["Zn", "1a", 0, 0, 0.2778], ["Zn", "1a", 0, 0, 0.4445], ["Zn", "1a", 0, 0, 0.6111], ["Zn", "1a", 0, 0, 0.7777], ["Zn", "1b", "1/3", "2/3", 0.0556], ["Zn", "1b", "1/3", "2/3", 0.2223], ["Zn", "1b", "1/3", "2/3", 0.3889], ["Zn", "1b", "1/3", "2/3", 0.5556], ["Zn", "1b", "1/3", "2/3", 0.7222], ["Zn", "1b", "1/3", "2/3", 0.8889], ["Zn", "1c", "2/3", "1/3", 0.1667], ["Zn", "1c", "2/3", "1/3", 0.3334], ["Zn", "1c", "2/3", "1/3", 0.5], ["Zn", "1c", "2/3", "1/3", 0.6667], ["Zn", "1c", "2/3", "1/3", 0.8333], ["Zn", "1c", "2/3", "1/3", 0.9445], ["S", "1a", 0, 0, 0.0416], ["S", "1a", 0, 0, 0.1529], ["S", "1a", 0, 0, 0.3195], ["S", "1a", 0, 0, 0.4861], ["S", "1a", 0, 0, 0.6528], ["S", "1a", 0, 0, 0.8194], ["S", "1b", "1/3", "2/3", 0.0973], ["S", "1b", "1/3", "2/3", 0.2639], ["S", "1b", "1/3", "2/3", 0.4306], ["S", "1b", "1/3", "2/3", 0.5972], ["S", "1b", "1/3", "2/3", 0.7638], ["S", "1b", "1/3", "2/3", 0.9306], ["S", "1c", "2/3", "1/3", 0.2084], ["S", "1c", "2/3", "1/3", 0.375], ["S", "1c", "2/3", "1/3", 0.5417], ["S", "1c", "2/3", "1/3", 0.7083], ["S", "1c", "2/3", "1/3", 0.8749], ["S", "1c", "2/3", "1/3", 0.9861]], "relaxed_in": "r²SCAN", "before_relaxation": {"source": "a calculated one from the Materials Project", "space_group": "P3m1", "cell": {"a": 3.808, "c": 56.041}, "sites": [["Zn", "1a", 0, 0, 0], ["Zn", "1a", 0, 0, 0.1112], ["Zn", "1a", 0, 0, 0.2778], ["Zn", "1a", 0, 0, 0.4445], ["Zn", "1a", 0, 0, 0.6111], ["Zn", "1a", 0, 0, 0.7778], ["Zn", "1b", "1/3", "2/3", 0.0556], ["Zn", "1b", "1/3", "2/3", 0.2222], ["Zn", "1b", "1/3", "2/3", 0.3889], ["Zn", "1b", "1/3", "2/3", 0.5556], ["Zn", "1b", "1/3", "2/3", 0.7222], ["Zn", "1b", "1/3", "2/3", 0.8889], ["Zn", "1c", "2/3", "1/3", 0.1667], ["Zn", "1c", "2/3", "1/3", 0.3334], ["Zn", "1c", "2/3", "1/3", 0.5], ["Zn", "1c", "2/3", "1/3", 0.6667], ["Zn", "1c", "2/3", "1/3", 0.8333], ["Zn", "1c", "2/3", "1/3", 0.9445], ["S", "1a", 0, 0, 0.0416], ["S", "1a", 0, 0, 0.1528], ["S", "1a", 0, 0, 0.3194], ["S", "1a", 0, 0, 0.4861], ["S", "1a", 0, 0, 0.6528], ["S", "1a", 0, 0, 0.8194], ["S", "1b", "1/3", "2/3", 0.0972], ["S", "1b", "1/3", "2/3", 0.2639], ["S", "1b", "1/3", "2/3", 0.4305], ["S", "1b", "1/3", "2/3", 0.5972], ["S", "1b", "1/3", "2/3", 0.7639], ["S", "1b", "1/3", "2/3", 0.9306], ["S", "1c", "2/3", "1/3", 0.2083], ["S", "1c", "2/3", "1/3", 0.375], ["S", "1c", "2/3", "1/3", 0.5416], ["S", "1c", "2/3", "1/3", 0.7083], ["S", "1c", "2/3", "1/3", 0.8749], ["S", "1c", "2/3", "1/3", 0.9861]]}}, "notes_on_the_results": {"notes": ["Through its 4 S, each Zn shares corners with 12 Zn (Zn–S–Zn 109 to 110°).", "Another structure of this formula, a measured one (COD 9000107) in space group F-43m, is level with the crystal, and has nearly the same volume.", "No moments survive from a start with parallel spins.", "The band gap is direct, at Γ."]}, "run_times": {"relaxation_and_ground_state": ["The learned potential PET-MAD, first guess at the structure, which DFT may not use (36 atoms): 7 s on 4 vCPUs (AMD EPYC).", "r²SCAN single point, 2 runs (36 atoms): 12 s (36 k-points, spin-polarised) and 14 s (100 k-points) on 16 vCPUs (AMD EPYC).", "r²SCAN relaxation (36 atoms, 36 k-points, 3 steps): 13 s on 16 vCPUs (AMD EPYC).", "r²SCAN single point with band energies, 2 runs (36 atoms, 36 k-points): 15 s (bands at 8 k-points) and 19 s (bands at 28 k-points) on 16 vCPUs (AMD EPYC).", "Together these used 20 vCPU-minutes."]}}